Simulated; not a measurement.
{"formula": "ZrNi4Ga3", "space_group": "R-3m", "property": "electric field gradients and quadrupole couplings", "method": {"name": "r²SCAN", "program": "our DFT code", "known_error": "In our tests on 74 crystals, 83 quadrupole couplings of various elements lay typically 10% from the measured ones, and within 25% four times in five, though small ones can be far off."}, "notes": ["The gradients are for atoms at rest. Vzz is the tensor's principal value of largest size. A coupling is the size of eQVzz/h, for the isotope's tabulated quadrupole moment Q (Stone, IAEA, INDC(NDS)-0833, 2021). A site's number counts its element's sites in the structure's order."], "caution": "Some of these results are doubtful; see the notes after them.", "values": {"sites": {"Zr": {"Vzz_1e21_V_per_m2": -4.69, "asymmetry": 0.0, "isotope": "91Zr", "quadrupole_coupling_size_MHz": 20.0, "highest_NQR_line_MHz": 5.99}, "Ni1": {"Vzz_1e21_V_per_m2": null}, "Ni2": {"Vzz_1e21_V_per_m2": 1.05, "asymmetry": 0.0, "isotope": "61Ni", "quadrupole_coupling_size_MHz": 4.11, "highest_NQR_line_MHz": 2.06}, "Ga1": {"Vzz_1e21_V_per_m2": -1.5, "asymmetry": 0.0, "Vzz_axis": "along c (towards a neighbouring Ni)", "isotope": "69Ga", "quadrupole_coupling_size_MHz": 6.21, "highest_NQR_line_MHz": 3.11}, "Ga2": {"Vzz_1e21_V_per_m2": 8.14, "asymmetry": 0.0, "Vzz_axis": "along c", "isotope": "69Ga", "quadrupole_coupling_size_MHz": 33.6, "highest_NQR_line_MHz": 16.8}}}, "structure": {"cell": {"a": 4.021, "c": 22.815}, "sites": [["Zr", "3a", 0, 0, 0], ["Ni", "6c", 0, 0, 0.1299], ["Ni", "6c", 0, 0, 0.3979], ["Ga", "3b", 0, 0, 0.5], ["Ga", "6c", 0, 0, 0.2492]], "relaxed_in": "r²SCAN", "starting_structure": "a calculated one from the Alexandria database"}, "ground_state": {"method": "r²SCAN", "program": "our DFT code", "energy_above_hull_meV_per_atom": 72, "magnetic_order": "none"}, "notes_on_the_results": {"notes": ["In 10²¹ V/m², Vzz comes out as −0.01 (asymmetry 0.00) at Ni1. That isn't given as a value, since it changes much with the k-points.", "By Löwdin's projections, Ga1's p orbital along the axis of Vzz holds 0.79 electrons, and the two across it 0.84 each on average; Ga2's p orbital along the axis of Vzz holds 0.83 electrons, and the two across it 0.91 each on average. These counts move charge from anions to cations, so they compare only between sites with like neighbours, and to about 0.03 electron. In our tests an imbalance of under 0.2 electron followed the gradient poorly.", "The gradient at Ni2 is less sure than the known error says. In our repeats of gradients over 0.3 × 10²¹ V/m² that passed our other checks, our DFT code's and VASP's sizes differed by over a quarter at 17 of 48 sites of Ni and 12 of 44 of Ir, against 4% of all others.", "At Zr and Ni2, a coarser mesh of k-points may change the gradient by up to a quarter, or by 0.04 × 10²¹ V/m² where it is small."]}, "run_times": {"this_property": ["Our DFT code, r²SCAN single point with electric field gradients, 2 runs (8 atoms): 11 s (2,048 k-points) and 19 s (4,000 k-points) on 16 vCPUs (AMD EPYC).", "Our DFT code, r²SCAN single point (8 atoms, 864 k-points): 29 s on 4 vCPUs (Intel Xeon).", "Together these used 9.9 vCPU-minutes."]}}